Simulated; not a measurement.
{"formula": "AgTi3S6", "space_group": "P-31c", "property": "electric field gradients and quadrupole couplings", "method": {"name": "r²SCAN", "program": "dft", "known_error": "In our tests on 74 crystals, 83 quadrupole couplings of various elements lay typically 10% from the measured ones, and within 25% four times in five, though small ones can be far off."}, "notes": ["The gradients are for atoms at rest. Vzz is the tensor's principal value of largest size. A coupling is the size of eQVzz/h, for the isotope's tabulated quadrupole moment Q (Stone, IAEA, INDC(NDS)-0833, 2021). A site's number counts its element's sites in the structure's order."], "caution": "Some of these results are doubtful; see the notes after them.", "structure": {"cell": {"a": 5.95, "c": 12.784}, "sites": [["Ag", "2c", "1/3", "2/3", 0.25], ["Ti", "2b", 0, 0, 0], ["Ti", "4f", "1/3", "2/3", -0.0017], ["S", "12i", 0.0032, 0.333, 0.6112]], "relaxed_in": "r²SCAN", "starting_structure": "a calculated one from the Open Quantum Materials Database"}, "values": {"sites": {"Ag": {"Vzz_1e21_V_per_m2": -1.7, "asymmetry": 0.0}, "Ti1": {"Vzz_1e21_V_per_m2": -2.0, "asymmetry": 0.0, "Vzz_axis": "along c", "isotope": "49Ti", "quadrupole_coupling_size_MHz": 12.0, "highest_NQR_line_MHz": 2.56}, "Ti2": {"Vzz_1e21_V_per_m2": -1.71, "asymmetry": 0.0, "Vzz_axis": "along c", "isotope": "49Ti", "quadrupole_coupling_size_MHz": 10.2, "highest_NQR_line_MHz": 2.18}, "S": {"Vzz_1e21_V_per_m2": 2.61, "asymmetry": 0.28, "isotope": "33S", "quadrupole_coupling_size_MHz": 4.37, "highest_NQR_line_MHz": 2.22}}}, "ground_state": {"method": "r²SCAN", "program": "dft", "energy_above_hull_meV_per_atom": 1, "magnetic_order": "none"}, "notes_on_the_results": {"notes": ["At Ag and S, a coarser mesh of k-points may change the gradient by up to a quarter, or by 0.04 × 10²¹ V/m² where it is small."]}, "run_times": {"this_property": ["r²SCAN single point with electric field gradients, 2 runs (20 atoms): 9 s (294 k-points) and 10 s (605 k-points) on 16 vCPUs (AMD EPYC)."]}}